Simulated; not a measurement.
{"material": "K₀.₅Na₀.₅Ta₀.₅Nb₀.₅O₃/KTa₀.₅Sb₀.₅O₃ on KTa₀.₅Sb₀.₅O₃(001)", "family": "junctions of perovskite oxides", "design": {"substrate": "KTa0.5Sb0.5O3", "face": "001", "first": "K0.5Na0.5Ta0.5Nb0.5O3", "second": "KTa0.5Sb0.5O3"}, "junction": "K₀.₅Na₀.₅Ta₀.₅Nb₀.₅O₃/KTa₀.₅Sb₀.₅O₃ on KTa₀.₅Sb₀.₅O₃(001)", "structure": "perovskite", "substrate": "KTa₀.₅Sb₀.₅O₃", "face": "(001)", "method": {"program": "dft", "version": "0.2.0 for most permittivities and relaxations of superlattices", "settings": "PAW at 520 eV. Each layer is relaxed in r²SCAN as a strained bulk crystal. Its band edges are those of a dielectric-dependent hybrid, which is PBE0 with its share of exact exchange set once to the inverse of the layer's electronic permittivity in r²SCAN. r²SCAN adds the shifts from a finer k-mesh and from spin–orbit coupling. The potentials at the atoms of an r²SCAN superlattice line up the two layers, whose middles are held while the interfaces relax, and the barriers are the mean of its two interfaces'."}, "check_against_measurements": {"summary": "The barrier for holes was compared with five measured junctions (Schafranek et al., 2011; Treske et al., 2015; Baniecki et al., 2017; Kim et al., 2019; Hoffmann et al., 2026), which are too few for a verdict. Two of the five are photoemission values that their authors think 0.3 and 0.4 eV too small, and two more junctions were left out since laboratories disagree. Its mean error was 0.58 eV in a value, more than the measured values' mean size of 0.34 eV, and 0.43 eV in a change between two junctions, which beats predicting no change (0.73 eV) only through one of the five. Two barriers calculated as 1.1 eV were measured as 0.16 and 0.30 eV, and one calculated as −0.54 eV as 0.15 eV. HSE06, which hadn't been chosen beforehand, did better on the same five, with 0.37 eV in a value and 0.16 eV in a change. The barrier for electrons did worse than predicting no change, with a mean error of 1.2 eV on six junctions, whose values were derived from valence offsets and gaps, or from tunnelling fits that their authors call underestimates (Kim et al., 2017 and 2019; Cho et al., 2021). Alloys and the gaps are unchecked.", "properties": {"barrier for holes": {"bar": "missed, with too few cases, an error in a change of 0.43 eV, against a bar of 0.35 and 0.73 for predicting no change, and an error in a value of 0.58 eV, against a bar of 0.17", "least_change_taken_as_resolved": "0.75 eV"}}, "failed": {"barrier for electrons": "an error in a change of 0.83 eV, against a bar of 0.13 and 0.27 for predicting no change"}}, "warnings": "An alloy is one small ordered cell, the interfaces are undoped, and the atoms don't vibrate. Whether a layer could be grown, or would relax its strain, separate or take another structure, is untested. Each bulk layer keeps a centre of inversion, so a ferroelectric is calculated unpolarised. The superlattice's free planes can polarise. In five junctions with a titanate, barring their moves in the plane changed the r²SCAN line-up by up to 0.05 eV. Relaxed in the DFT code's r²SCAN, eleven alloys' lattice constants lay from 0.1% below to 0.8% above the interpolated ones, so an alloy's strains can be out by that much. Two B cations in equal amounts are in rock-salt order, whose gap may be far from a random alloy's. The layers share an AO plane at one interface and a BO₂ plane at the other, and the barriers are the mean of the two. Those planes leave no charge even where the cations' valences differ, so any electron gas is left out.", "definitions": "The barrier for electrons is the second layer's conduction edge less the first's, and that for holes is the first's valence edge less the second's. Of the four methods, the last is the result, and the only one that the check against measurements speaks of. The substrate only sets the lattice in the plane. Strain is positive under tension, against a lattice that in an alloy is interpolated linearly between calculated ones.", "barriers_from_the_first_layer_into_the_second_eV": {"r²SCAN": {"electrons": 0.925, "holes": 0.106}, "HSE06": {"electrons": 0.987, "holes": 0.203}, "dielectric-dependent hybrid": {"electrons": 1.11, "holes": 0.475}, "that hybrid with spin–orbit coupling": {"electrons": 1.181, "holes": 0.476}}, "calculated_alignment": "straddling (type I)", "layers": [{"material": "K₀.₅Na₀.₅Ta₀.₅Nb₀.₅O₃", "is_an_ordered_model_of_an_alloy": true, "strains_along_the_cell_vectors_in_the_plane_percent": [1.01, 1.01], "principal_strains_in_the_plane_percent": [1.01, 1.01], "strain_along_the_growth_percent": 0.72, "mean_bonds_A": {"Ta–O": 1.986, "Nb–O": 1.988}, "mean_B_O_B_angles_degrees": {"in the plane": 179.0, "across the plane": 180.0}, "electronic_permittivity_r2scan": 5.18, "share_of_exact_exchange": 0.193, "orbitals_of_the_edges_r2scan": {"valence": {"O 2p": 1.0}, "conduction": {"Ta 5d": 0.424, "Nb 4d": 0.571}}, "gap_eV": {"r²SCAN": 2.302, "HSE06": 3.221, "dielectric-dependent hybrid": 3.476, "that hybrid with spin–orbit coupling": 3.393}, "structure_before_relaxing_A": {"symbols": ["O", "O", "O", "O", "O", "O", "O", "O", "O", "O", "O", "O", "Ta", "Nb", "Nb", "Ta", "K", "Na", "K", "Na"], "cell": [[5.625, 0.0, 0.0], [0.0, 5.625, 0.0], [0.0, 0.0, 7.82886]], "positions": [[1.265625, 1.546875, -0.195715], [4.078125, 1.265625, 0.195715], [1.546875, 4.359375, -0.195715], [4.359375, 4.078125, 0.195715], [0.281259, 0.0, 1.957215], [2.531241, 2.8125, 1.957215], [1.265625, 1.546875, 4.110145], [4.078125, 1.265625, 3.718715], [1.546875, 4.359375, 4.110145], [4.359375, 4.078125, 3.718715], [-0.281259, 0.0, 5.871645], [3.093759, 2.8125, 5.871645], [0.0, 0.0, 0.0], [2.8125, 2.8125, 0.0], [0.0, 0.0, 3.91443], [2.8125, 2.8125, 3.91443], [2.8125, 0.0, 1.957215], [0.0, 2.8125, 1.957215], [2.8125, 0.0, 5.871645], [0.0, 2.8125, 5.871645]]}, "structure_after_relaxing_A": {"symbols": ["O", "O", "O", "O", "O", "O", "O", "O", "O", "O", "O", "O", "Ta", "Nb", "Nb", "Ta", "K", "Na", "K", "Na"], "cell": [[5.625, 0.0, 0.0], [0.0, 5.625, 0.0], [-9.3e-05, -0.000123, 7.933041]], "positions": [[1.393061, 1.417279, 7.932918], [4.231753, 1.417316, -0.000705], [1.393154, 4.207561, 7.933746], [4.231846, 4.207599, 0.000123], [-0.00042, 0.000582, 1.982508], [2.812926, 2.812068, 1.984034], [1.395095, 1.419238, 3.96667], [4.229937, 1.419358, 3.967262], [1.39497, 4.205519, 3.965779], [4.229812, 4.205639, 3.966371], [5.625327, -0.000704, 5.950533], [2.81198, 2.812809, 5.949007], [-0.0, -0.0, -0.0], [2.8125, 2.8125, -0.0], [-4.7e-05, -6.1e-05, 3.966521], [2.812453, 2.812439, 3.966521], [2.812446, 0.000166, 1.983304], [-0.000221, 2.812229, 1.983045], [2.812461, -0.000289, 5.949737], [0.000127, 2.812648, 5.949996]]}}, {"material": "KTa₀.₅Sb₀.₅O₃", "is_an_ordered_model_of_an_alloy": true, "strains_along_the_cell_vectors_in_the_plane_percent": [0.0, 0.0], "principal_strains_in_the_plane_percent": [0.0, 0.0], "strain_along_the_growth_percent": -0.12, "mean_bonds_A": {"Ta–O": 1.987, "Sb–O": 1.988}, "mean_B_O_B_angles_degrees": {"in the plane": 180.0, "across the plane": 180.0}, "electronic_permittivity_r2scan": 4.19, "share_of_exact_exchange": 0.239, "orbitals_of_the_edges_r2scan": {"valence": {"O 2p": 1.0}, "conduction": {"O 2s": 0.203, "O 2p": 0.144, "Ta 6s": 0.008, "Ta 5d": 0.267, "Sb 5s": 0.375}}, "gap_eV": {"r²SCAN": 3.333, "HSE06": 4.412, "dielectric-dependent hybrid": 5.061, "that hybrid with spin–orbit coupling": 5.05}, "structure_before_relaxing_A": {"symbols": ["O", "O", "O", "O", "O", "O", "O", "O", "O", "O", "O", "O", "Ta", "Sb", "Sb", "Ta", "K", "K", "K", "K"], "cell": [[5.625, 0.0, 0.0], [0.0, 5.625, 0.0], [0.0, 0.0, 7.954]], "positions": [[1.265625, 1.546875, -0.198874], [4.078125, 1.265625, 0.198874], [1.546875, 4.359375, -0.198874], [4.359375, 4.078125, 0.198874], [0.281216, 0.0, 1.9885], [2.531284, 2.8125, 1.9885], [1.265625, 1.546875, 4.175874], [4.078125, 1.265625, 3.778126], [1.546875, 4.359375, 4.175874], [4.359375, 4.078125, 3.778126], [-0.281216, 0.0, 5.9655], [3.093716, 2.8125, 5.9655], [0.0, 0.0, 0.0], [2.8125, 2.8125, 0.0], [0.0, 0.0, 3.977], [2.8125, 2.8125, 3.977], [2.8125, 0.0, 1.9885], [0.0, 2.8125, 1.9885], [2.8125, 0.0, 5.9655], [0.0, 2.8125, 5.9655]]}, "structure_after_relaxing_A": {"symbols": ["O", "O", "O", "O", "O", "O", "O", "O", "O", "O", "O", "O", "Ta", "Sb", "Sb", "Ta", "K", "K", "K", "K"], "cell": [[5.625, 0.0, 0.0], [0.0, 5.625, 0.0], [-0.0003, 0.0, 7.944344]], "positions": [[1.405526, 1.405809, 7.944181], [4.219233, 1.405942, 0.000188], [1.405467, 4.219058, 7.944156], [4.219174, 4.219191, 0.000163], [5.2e-05, -0.000114, 1.985695], [2.812298, 2.812386, 1.986477], [1.406583, 1.406558, 3.97236], [4.218176, 1.406691, 3.972009], [1.406524, 4.218309, 3.972334], [4.218117, 4.218442, 3.971984], [5.624648, 0.000114, 5.958649], [2.812402, 2.812614, 5.957867], [0.0, -0.0, -0.0], [2.8125, 2.8125, 0.0], [-0.00015, -0.0, 3.972172], [2.81235, 2.8125, 3.972172], [2.812256, 0.000111, 1.985956], [9.4e-05, 2.812611, 1.986216], [2.812444, -0.000111, 5.958388], [-0.000394, 2.812389, 5.958128]]}}], "superlattice": {"thicknesses_A": {"K₀.₅Na₀.₅Ta₀.₅Nb₀.₅O₃": 21.8, "KTa₀.₅Sb₀.₅O₃": 25.8}, "atoms_held": [1, 3, 6, 8, 11, 14, 17, 20, 23, 26, 29, 31, 34, 36, 39, 42, 45, 48, 51, 53, 56, 59, 63, 66, 70, 73, 76, 79, 82, 85, 89, 92, 95, 98, 102, 105, 108, 111, 115, 118], "structure_before_relaxing_A": {"symbols": ["O", "O", "O", "O", "O", "O", "O", "O", "O", "O", "O", "O", "O", "O", "O", "O", "O", "O", "O", "O", "O", "O", "O", "O", "O", "O", "O", "O", "O", "O", "O", "O", "O", "Ta", "Ta", "Ta", "Nb", "Nb", "Nb", "Nb", "Nb", "Ta", "Ta", "Ta", "K", "K", "K", "Na", "Na", "Na", "K", "K", "Na", "Na", "Na", "O", "O", "O", "O", "O", "O", "O", "O", "O", "O", "O", "O", "O", "O", "O", "O", "O", "O", "O", "O", "O", "O", "O", "O", "O", "O", "O", "O", "O", "O", "O", "O", "O", "O", "O", "O", "O", "O", "O", "Ta", "Ta", "Ta", "Sb", "Sb", "Sb", "Sb", "Sb", "Sb", "Sb", "Ta", "Ta", "Ta", "K", "K", "K", "K", "K", "K", "K", "K", "K", "K", "K", "K", "K"], "cell": [[5.625, 0.0, 0.0], [0.0, 5.625, 0.0], [-0.001231, -0.000338, 47.634981]], "positions": [[1.391923, 1.417064, 47.634858], [1.393061, 1.417279, 7.932918], [1.392968, 1.417156, 15.865959], [4.23166, 1.417193, 7.932336], [4.231567, 1.41707, 15.865377], [1.393247, 4.207684, 0.000705], [1.393154, 4.207561, 7.933746], [1.393061, 4.207438, 15.866787], [4.231753, 4.207476, 7.933164], [4.23166, 4.207353, 15.866205], [5.62458, 0.000582, 1.982508], [5.624487, 0.000459, 9.915549], [5.624394, 0.000336, 17.84859], [2.812926, 2.812068, 1.984034], [2.812833, 2.811945, 9.917075], [2.81274, 2.811822, 17.850116], [1.395095, 1.419238, 3.96667], [1.395002, 1.419115, 11.899711], [1.394909, 1.418992, 19.832752], [4.229937, 1.419358, 3.967262], [4.229844, 1.419235, 11.900303], [4.229751, 1.419112, 19.833344], [1.39497, 4.205519, 3.965779], [1.394877, 4.205396, 11.89882], [1.394784, 4.205273, 19.831861], [4.229812, 4.205639, 3.966371], [4.229719, 4.205516, 11.899412], [4.229626, 4.205393, 19.832453], [0.000327, 5.624296, 5.950533], [0.000234, 5.624173, 13.883574], [2.81198, 2.812809, 5.949007], [2.811887, 2.812686, 13.882048], [2.811794, 2.812563, 21.815089], [0.0, -0.0, -0.0], [-9.3e-05, 5.624877, 7.933041], [-0.000186, 5.624754, 15.866082], [2.812407, 2.812377, 7.933041], [2.812314, 2.812254, 15.866082], [-4.7e-05, 5.624939, 3.966521], [-0.00014, 5.624816, 11.899562], [-0.000233, 5.624693, 19.832603], [2.812453, 2.812439, 3.966521], [2.81236, 2.812316, 11.899562], [2.812267, 2.812193, 19.832603], [2.812446, 0.000166, 1.983304], [2.812353, 4.3e-05, 9.916345], [2.81226, -8e-05, 17.849386], [5.624779, 2.812229, 1.983045], [5.624686, 2.812106, 9.916086], [-0.000407, 2.811983, 17.849127], [2.812461, 5.624711, 5.949737], [2.812368, 5.624588, 13.882778], [0.000127, 2.812648, 5.949996], [3.4e-05, 2.812525, 13.883037], [-5.9e-05, 2.812402, 21.816078], [1.405495, 1.405471, 23.801786], [1.405195, 1.405471, 31.74613], [1.404895, 1.405471, 39.690474], [4.218902, 1.405604, 23.802137], [4.218602, 1.405604, 31.746481], [4.218302, 1.405604, 39.690825], [4.219233, 1.405942, 0.000188], [1.405436, 4.21872, 23.801761], [1.405136, 4.21872, 31.746105], [1.404836, 4.21872, 39.690449], [4.218843, 4.218853, 23.802112], [4.218543, 4.218853, 31.746456], [4.218243, 4.218853, 39.6908], [4.219174, 4.219191, 0.000163], [-0.000279, 5.624548, 25.787644], [-0.000579, 5.624548, 33.731988], [-0.000879, 5.624548, 41.676332], [2.811967, 2.812048, 25.788426], [2.811667, 2.812048, 33.73277], [2.811367, 2.812048, 41.677114], [1.406252, 1.40622, 27.774309], [1.405952, 1.40622, 35.718653], [1.405652, 1.40622, 43.662997], [4.217845, 1.406353, 27.773958], [4.217545, 1.406353, 35.718302], [4.217245, 1.406353, 43.662646], [1.406193, 4.217971, 27.774283], [1.405893, 4.217971, 35.718627], [1.405593, 4.217971, 43.662971], [4.217786, 4.218104, 27.773933], [4.217486, 4.218104, 35.718277], [4.217186, 4.218104, 43.662621], [-0.000383, 5.624776, 21.816254], [-0.000683, 5.624776, 29.760598], [5.624017, -0.000224, 37.704942], [5.623717, -0.000224, 45.649286], [2.812071, 2.812276, 29.759816], [2.811771, 2.812276, 37.70416], [2.811471, 2.812276, 45.648504], [-0.000331, 5.624662, 23.801949], [-0.000631, 5.624662, 31.746293], [-0.000931, 5.624662, 39.690637], [2.812169, 2.812162, 23.801949], [2.811869, 2.812162, 31.746293], [2.811569, 2.812162, 39.690637], [2.8125, 2.8125, 0.0], [-0.000481, 5.624662, 27.774121], [-0.000781, 5.624662, 35.718465], [-0.001081, 5.624662, 43.662809], [2.812019, 2.812162, 27.774121], [2.811719, 2.812162, 35.718465], [2.811419, 2.812162, 43.662809], [2.811925, 5.624773, 25.787905], [2.811625, -0.000227, 33.732249], [2.811325, -0.000227, 41.676593], [-0.000237, 2.812273, 25.788165], [-0.000537, 2.812273, 33.732509], [-0.000837, 2.812273, 41.676853], [2.812413, 5.624551, 21.815993], [2.812113, 5.624551, 29.760337], [2.811813, 5.624551, 37.704681], [2.811513, 5.624551, 45.649025], [-0.000725, 2.812051, 29.760077], [5.623975, 2.812051, 37.704421], [5.623675, 2.812051, 45.648765]]}, "structure_after_relaxing_A": {"symbols": ["O", "O", "O", "O", "O", "O", "O", "O", "O", "O", "O", "O", "O", "O", "O", "O", "O", "O", "O", "O", "O", "O", "O", "O", "O", "O", "O", "O", "O", "O", "O", "O", "O", "Ta", "Ta", "Ta", "Nb", "Nb", "Nb", "Nb", "Nb", "Ta", "Ta", "Ta", "K", "K", "K", "Na", "Na", "Na", "K", "K", "Na", "Na", "Na", "O", "O", "O", "O", "O", "O", "O", "O", "O", "O", "O", "O", "O", "O", "O", "O", "O", "O", "O", "O", "O", "O", "O", "O", "O", "O", "O", "O", "O", "O", "O", "O", "O", "O", "O", "O", "O", "O", "O", "Ta", "Ta", "Ta", "Sb", "Sb", "Sb", "Sb", "Sb", "Sb", "Sb", "Ta", "Ta", "Ta", "K", "K", "K", "K", "K", "K", "K", "K", "K", "K", "K", "K", "K"], "cell": [[5.625, 0.0, 0.0], [0.0, 5.625, 0.0], [-0.001231, -0.000338, 47.634981]], "positions": [[1.396727, 1.412569, 47.664751], [1.393061, 1.417279, 7.932918], [1.394516, 1.416961, 15.868296], [4.23166, 1.417193, 7.932336], [4.231041, 1.41759, 15.868097], [1.397229, 4.211647, 0.029964], [1.393154, 4.207561, 7.933746], [1.393675, 4.206055, 15.867324], [4.231753, 4.207476, 7.933164], [4.23061, 4.206685, 15.867179], [5.62342, 0.00025, 1.98519], [5.624487, 0.000459, 9.915549], [5.625045, -0.005563, 17.846387], [2.81547, 2.812214, 1.984659], [2.812833, 2.811945, 9.917075], [2.81187, 2.812885, 17.859883], [1.394474, 1.418358, 3.971929], [1.395002, 1.419115, 11.899711], [1.394148, 1.418147, 19.828061], [4.231335, 1.419571, 3.972601], [4.229844, 1.419235, 11.900303], [4.230912, 1.418373, 19.828446], [1.393473, 4.205343, 3.971245], [1.394877, 4.205396, 11.89882], [1.39364, 4.205101, 19.829695], [4.230411, 4.206049, 3.972079], [4.229719, 4.205516, 11.899412], [4.230806, 4.205516, 19.830011], [-0.000333, 5.623944, 5.953758], [0.000234, 5.624173, 13.883574], [2.813366, 2.812773, 5.94143], [2.811887, 2.812686, 13.882048], [2.810726, 2.811993, 21.816951], [0.000212, 0.000144, 0.012225], [-9.3e-05, 5.624877, 7.933041], [-6.1e-05, 5.623915, 15.868535], [2.812407, 2.812377, 7.933041], [2.812601, 2.811365, 15.867328], [0.000943, 5.624881, 3.968401], [-0.00014, 5.624816, 11.899562], [-0.00052, 5.624857, 19.833663], [2.812721, 2.812306, 3.963957], [2.81236, 2.812316, 11.899562], [2.812355, 2.811558, 19.837086], [2.813539, -0.000102, 1.996711], [2.812353, 4.3e-05, 9.916345], [2.811884, -0.001724, 17.850637], [5.616711, 2.812944, 2.002323], [5.624686, 2.812106, 9.916086], [0.002648, 2.820261, 17.855294], [2.813512, 5.624734, 5.950092], [2.812368, 5.624588, 13.882778], [-0.004799, 2.813215, 5.944665], [3.4e-05, 2.812525, 13.883037], [0.003956, 2.816337, 21.800883], [1.398198, 1.412602, 23.773057], [1.405195, 1.405471, 31.74613], [1.404871, 1.405505, 39.692577], [4.226921, 1.41331, 23.772614], [4.218602, 1.405604, 31.746481], [4.218239, 1.405532, 39.692624], [4.226865, 1.413355, 0.028464], [1.397262, 4.211692, 23.77273], [1.405136, 4.21872, 31.746105], [1.404818, 4.218887, 39.692564], [4.226372, 4.212442, 23.772286], [4.218543, 4.218853, 31.746456], [4.218262, 4.21889, 39.692595], [4.226093, 4.212634, 0.028818], [-0.000456, 5.624924, 25.786421], [-0.000579, 5.624548, 33.731988], [-0.001148, 5.624757, 41.680137], [2.811969, 2.813159, 25.776086], [2.811667, 2.812048, 33.73277], [2.81165, 2.812238, 41.680933], [1.407112, 1.4074, 27.769376], [1.405952, 1.40622, 35.718653], [1.406509, 1.407113, 43.668217], [4.216756, 1.407324, 27.769333], [4.217545, 1.406353, 35.718302], [4.216162, 1.407077, 43.668348], [1.407192, 4.217799, 27.769464], [1.405893, 4.217971, 35.718627], [1.406646, 4.217643, 43.668132], [4.216779, 4.217769, 27.769337], [4.217486, 4.218104, 35.718277], [4.216269, 4.217436, 43.668338], [0.000389, 5.624152, 21.816474], [-0.00068, 5.624851, 29.7579], [5.624017, -0.000224, 37.704942], [5.623835, -0.000311, 45.650921], [2.811988, 2.812351, 29.757274], [2.811771, 2.812276, 37.70416], [2.811008, 2.81248, 45.661239], [-0.000351, 5.625134, 23.790293], [-0.000631, 5.624662, 31.746293], [-0.000953, 5.6247, 39.692778], [2.812193, 2.812518, 23.789135], [2.811869, 2.812162, 31.746293], [2.811582, 2.812194, 39.692785], [2.812512, 2.812588, 0.01302], [-0.000561, 5.625079, 27.769557], [-0.000781, 5.624662, 35.718465], [-0.001044, 5.624801, 43.6685], [2.81198, 2.812757, 27.770508], [2.811719, 2.812162, 35.718465], [2.811384, 2.812355, 43.667631], [2.811634, 5.62431, 25.776855], [2.811625, -0.000227, 33.732249], [2.811479, -0.000282, 41.681243], [-0.000355, 2.81257, 25.774814], [-0.000537, 2.812273, 33.732509], [-0.001065, 2.812327, 41.681478], [2.811813, 5.623674, 21.805157], [2.811923, 5.624718, 29.757136], [2.811813, 5.624551, 37.704681], [2.812407, 5.624705, 45.660604], [-0.000573, 2.812589, 29.756874], [5.623975, 2.812051, 37.704421], [5.623581, 2.812304, 45.662918]]}}, "run_times": ["r²SCAN relaxation of a strained layer in the DFT code, 4 runs (20 atoms): 22 to 76 s each on 16 vCPUs (AMD EPYC, Intel Xeon).", "r²SCAN bands and permittivity of a strained layer in the DFT code, 2 runs (20 atoms): 143 to 160 s each on 16 vCPUs (AMD EPYC, Intel Xeon).", "r²SCAN, HSE06, dielectric-dependent hybrid and spin–orbit levels of a strained layer in the DFT code, 2 runs (20 atoms): 121 to 188 s each on 16 vCPUs (AMD EPYC).", "r²SCAN relaxation of the superlattice (120 atoms): 182 s on 16 vCPUs (Intel Xeon)."]}